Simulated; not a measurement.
{"formula": "Fr3Sb", "space_group": "P6_3/mmc", "property": "optical response and colour of a metal", "method": {"name": "r²SCAN+rVV10", "program": "dft", "known_error": "In our tests on 21 metals, its reflectance near 633 nm missed the measured one by 4 percentage points in the median, but by 19 to 28 in copper, TiN and AuAl₂, and in an earlier test by 38 in VN."}, "notes": ["The spectrum is that of independent particles, without local fields or spin–orbit coupling. The free electrons' damping isn't calculated, but taken as 0.1 eV. The transitions between bands are smeared by 0.1 eV, and their lifetimes, which would smooth peaks and dips, are left out.", "A reflectance is a flat surface's at normal incidence, and the colour is that of its mirror reflection in daylight. They and ε are means over polarisations. The film is free-standing and has that mean ε, and the sunlight is AM1.5G. The sphere is far smaller than the wavelength, and a value for a range is a mean over photon energy.", "The remaining notes are on the crystal's structure and ground state.", "Nearly all the compounds of Fr from which the hull is built are copies of like elements' compounds, so a missing competing phase is likelier than usual."], "caution": "Some of these results are doubtful; see the notes after them.", "structure": {"cell": {"a": 6.667, "c": 11.856}, "sites": [["Fr", "2b", 0, 0, 0.25], ["Fr", "4f", "1/3", "2/3", 0.5824], ["Sb", "2c", "1/3", "2/3", 0.25]], "relaxed_in": "r²SCAN+rVV10", "starting_structure": "a guess, made by putting other elements into another crystal's structure, with its cell estimated from like compounds, by learned potentials and a fit to DFT's volumes"}, "values": {"unscreened_plasma_energy_of_free_electrons_eV": null, "polarisation_of_plasmon_and_onset": "none, as they are those of the mean ε", "lowest_plasmon_eV": null, "interband_onset_eV": 0.37, "reflectance_percent": {"450 nm": 33, "550 nm": 33, "633 nm": 27, "650 nm": 28}, "permittivity_at_633_nm": {"ε1": 7.2, "ε2": 5.3}, "interband_ε2": {"0.5 eV": 1.3, "0.75 eV": 2.0, "1 eV": 5.0, "1.25 eV": 5.9, "1.5 eV": 3.9, "2 eV": 5.3, "3 eV": 7.1, "5 eV": 2.9}, "colour_CIELAB": {"L*": 63, "a*": -4, "b*": -2, "C*": 5}, "sunlight_absorbed_by_an_opaque_piece_percent": 72, "daylight_through_a_10_nm_film_percent": 49, "width_of_hyperbolic_range_eV": 0.0, "absorption_of_a_small_sphere_in_water_um2_per_um3": {"400 to 700 nm": 17, "700 to 1350 nm": 4.9}, "mean_interband_ε2_from_800_to_2500_nm": 3.9}, "ground_state": {"method": "r²SCAN+rVV10", "program": "dft", "energy_above_hull_meV_per_atom": 12, "magnetic_order": "none"}, "notes_on_the_results": {"notes": ["In this method it is a semimetal, whose few free carriers depend on how the Fermi level is smeared. Their plasma energy comes out about 0.5 eV, which is too rough to count as a value, and the plasmon gets none either.", "Up to 8 eV, the mean ε₂ of the transitions between bands has local peaks of 5.9 at 1.2 eV and 9.2 at 2.3 eV. It first reaches 1 at 0.37 eV.", "At 633 nm, depending on the polarisation, it reflects 25% across c and 32% along c, a contrast of 6 points by the unrounded values.", "Between 0.5 and 5 eV, a small sphere of it in water absorbs with its most prominent peak at 3.36 eV, where its cross-section for each volume is 45 μm² per μm³ and ε is 0.02 + 5.3i for the polarisation that absorbs most. By 5 eV that cross-section has risen further, to 58. The sphere's plasmon needs ε₁ near −3.5 and a small ε₂.", "From 5.22 eV to 5.72 eV, ε₁ is negative for one polarisation and positive for another, and that is the widest of several such stretches. But to count as hyperbolic it has to be larger in size than ε₂ in both, and no such range is 0.05 eV wide. Within that stretch it comes nearest at 5.41 eV, where ε is −0.38 + 2.4i across c and 0.39 + 2.5i along c.", "The remaining notes are on the crystal's structure and ground state.", "The crystal lies 12 meV per atom above another structure of this formula, one built by analogy with a form of Cs₃Sb, in space group Fm-3m.", "The ground state's bands, in r²SCAN+rVV10, touch or overlap only slightly, and that functional can close a real gap.", "Spin–orbit coupling takes the ground state's density of states at the Fermi level from 0.07 to 0.23 per eV per atom."]}, "run_times": {"this_property": ["r²SCAN+rVV10 single point with independent-particle optics (8 atoms, 196 k-points, 116 empty bands, k·p interpolation between the k-points): 64 min on 4 vCPUs (Intel Xeon)."]}}